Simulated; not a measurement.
{"formula": "MnNbO4", "space_group": "Pm", "property": "Bader charges", "method": {"name": "r²SCAN+U (U = 1.7 eV on Mn), with Bader's analysis of the density", "program": "our DFT code", "known_error": "In our tests on over 100 crystals, our DFT code's and VASP's mean charges of an element differed by 0.01 e in the median, and by about 0.3 e at most, in perchlorates, where our DFT code's match a calculation with all the electrons."}, "notes": ["A Bader charge is not an oxidation state: in a salt it's usually smaller, and in an alloy it also counts how the atoms share the space.", "Our own script averages the atoms' charges, and gives any maximum of the density on a bond between two like atoms of a non-metal or metalloid to those atoms.", "The remaining notes are on the crystal's structure and ground state.", "In our tests on oxides, the gap in r²SCAN with a U missed measured ones by 0.5 eV on average, and was about as often too wide as too narrow.", "r²SCAN+U can choose the wrong magnetic order, or give one to a crystal that really has none."], "caution": "The crystal's structure or ground state is in some doubt; see the notes after the results.", "structure": {"cell": {"a": 4.607, "b": 5.727, "c": 5.388, "beta": 96.54}, "sites": [["Mn", "2c", 0, 0.2426, 0], ["Nb", "1a", 0.4553, 0, 0.5294], ["Nb", "1b", 0.9366, 0.5, 0.4847], ["O", "1a", 0.2106, 0, 0.1843], ["O", "1a", 0.7684, 0, 0.8295], ["O", "1b", 0.1718, 0.5, 0.1928], ["O", "1b", 0.8071, 0.5, 0.8226], ["O", "2c", 0.2468, 0.246, 0.6523], ["O", "2c", 0.7154, 0.2468, 0.3615]], "relaxed_in": "r²SCAN+U (U = 1.7 eV on Mn)", "starting_structure": "a calculated one from the Alexandria database"}, "values": {"mean_charges_e": {"Mn": 1.84, "Nb": 2.87, "O": -1.18}, "mean_basin_volumes_Å3": {"Mn": 8.5, "Nb": 9.1, "O": 13.2}}, "ground_state": {"method": "r²SCAN+U", "program": "our DFT code", "energy_above_hull_meV_per_atom": 70, "magnetic_order": "antiferromagnetic"}, "notes_on_the_results": {"notes": ["The remaining notes are on the crystal's structure and ground state.", "Another structure of this formula, one built by analogy in space group Cmmm, lies 50 meV per atom below the crystal."]}, "run_times": {"this_property": ["Our DFT code, r²SCAN+U single point with Bader charges (12 atoms, 280 k-points, spin-polarised): 82 s on 16 vCPUs (Intel Xeon)."]}}